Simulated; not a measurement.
{"material": "amorphous Fe₆₉P₂₄B₇", "nominal_atomic_percent": {"B": 7.0, "Fe": 69.0, "P": 24.0}, "how_its_cells_were_made": "The learned potential PET-OMat-S 1.0 cooled 4 melts of about 100 atoms (starting temperature 2100 to 2400 K) at 58 to 67 K/ps, with its pressure corrected to DFT's, to 45% of their starting temperature, and then to 300 K in a few ps. VASP, in r²SCAN at one k-point, with collinear spin from a ferromagnetic start, then relaxed each glass's atoms and volume at 0 K. So fast a quench leaves more disorder than a real glass has, and the composition may really crystallise or unmix.", "cell": "Number 1 of 4. One cell's values scatter about the glass's.", "atoms_in_the_cell": {"B": 7, "Fe": 67, "P": 23}, "structure": {"method": "A learned potential's quench, relaxed in r²SCAN by VASP.", "cubic_cell_side_angstrom": 10.305, "positions_angstrom": {"B": [[8.07, 9.6, 1.32], [8.76, 5.0, 4.75], [4.64, 3.43, 4.62], [5.51, 0.39, 10.14], [5.1, 9.04, 7.67], [1.65, 10.13, 7.26], [2.83, 0.9, 7.99]], "Fe": [[2.84, 7.11, 3.64], [4.24, 4.87, 8.95], [1.36, 2.79, 0.57], [9.95, 6.9, 0.56], [2.24, 5.0, 2.24], [8.06, 2.98, 1.76], [9.39, 7.1, 4.44], [8.05, 0.65, 2.89], [3.67, 1.57, 4.13], [4.83, 0.76, 8.34], [7.45, 7.66, 0.69], [7.59, 3.68, 5.88], [8.73, 8.91, 7.24], [9.97, 1.0, 1.3], [1.13, 1.98, 7.29], [6.02, 9.77, 1.56], [6.18, 4.81, 0.89], [2.38, 4.68, 7.33], [8.79, 6.22, 6.69], [7.49, 1.09, 0.34], [1.13, 0.64, 9.22], [2.73, 4.34, 4.63], [4.32, 7.0, 7.75], [4.28, 6.28, 1.39], [6.67, 7.53, 7.75], [0.43, 4.83, 3.95], [9.47, 2.1, 9.49], [7.01, 2.01, 8.17], [0.76, 8.38, 8.45], [4.51, 3.3, 2.55], [5.19, 8.02, 3.22], [10.22, 4.28, 6.24], [1.01, 8.61, 4.09], [6.66, 3.98, 3.66], [9.2, 9.46, 9.97], [5.09, 8.09, 5.63], [6.96, 6.14, 4.87], [3.0, 2.68, 9.05], [5.38, 2.45, 0.07], [1.51, 0.5, 5.24], [3.35, 2.45, 6.43], [5.63, 2.07, 5.93], [8.67, 3.94, 8.03], [8.98, 9.92, 4.88], [7.59, 8.37, 3.12], [2.07, 7.45, 0.84], [4.0, 0.03, 6.24], [9.81, 8.82, 2.17], [5.86, 0.0, 4.23], [9.22, 1.7, 6.53], [2.14, 10.01, 2.34], [4.66, 5.52, 3.84], [1.03, 6.47, 5.93], [4.94, 4.67, 6.24], [3.06, 9.13, 8.45], [4.91, 8.63, 9.84], [9.69, 4.45, 0.13], [6.87, 9.6, 9.06], [7.8, 5.71, 9.44], [1.93, 5.02, 10.03], [0.23, 5.88, 8.42], [2.55, 8.41, 6.1], [6.63, 10.13, 6.64], [8.68, 5.49, 2.57], [9.1, 2.9, 4.04], [1.29, 2.24, 3.15], [3.37, 0.46, 0.09]], "P": [[0.7, 3.62, 8.67], [5.65, 6.54, 9.69], [8.62, 0.47, 8.3], [3.0, 1.81, 1.88], [3.74, 4.06, 0.65], [5.04, 3.05, 7.92], [8.91, 7.53, 8.87], [3.88, 8.68, 1.54], [1.27, 2.8, 5.24], [0.97, 9.34, 0.41], [3.51, 9.43, 4.16], [6.8, 5.29, 7.26], [6.1, 1.77, 2.28], [0.65, 6.76, 2.68], [7.46, 8.22, 5.52], [0.34, 8.99, 6.24], [10.22, 3.56, 2.11], [7.55, 1.48, 5.0], [6.5, 6.3, 2.59], [2.37, 6.85, 8.86], [3.4, 6.27, 5.77], [7.52, 3.42, 9.93], [0.12, 0.41, 3.4]]}}, "density": {"method": "The volume that VASP's r²SCAN gave after the learned potential's quench.", "known_error": "Against 31 measured amorphous metals it was 3% high on average, and its root-mean-square error in a change was 9%.", "g_per_cm3": 6.87}}